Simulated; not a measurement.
{"formula": "CsLiHfSe3", "space_group": "P2_1/m", "property": "band gap", "method": {"name": "HSE06, without phonons or spin–orbit coupling, but for the values that name the coupling", "program": "dft", "known_error": "In our tests on 150 semiconductors to which it gave 1 to 4 eV, HSE06 missed the measured gap by 0.3 eV on average, and was up to about 1 eV too narrow in ionic ones."}, "notes": ["The change that spin–orbit coupling makes to the gap is from HSE06 made self-consistent with it.", "In our tests on 16 gaps under 4 eV, HSE06 with the coupling was 0.2 eV narrower than measured on average, and it can be 1 eV narrower in an ionic crystal."], "structure": {"cell": {"a": 9.231, "b": 3.969, "c": 9.953, "beta": 112.6}, "sites": [["Cs", "2e", 0.2296, 0.25, 0.2663], ["Li", "2e", 0.075, 0.25, 0.6032], ["Hf", "2e", 0.68, 0.25, 0.1532], ["Se", "2e", 0.1348, 0.25, 0.8706], ["Se", "2e", 0.5259, 0.25, 0.8569], ["Se", "2e", 0.7829, 0.25, 0.4337]], "relaxed_in": "r²SCAN+rVV10", "starting_structure": "a calculated one from the Open Quantum Materials Database"}, "values": {"band_gap_eV": 1.92, "gap_type": "direct", "valence_top_at": "Γ", "conduction_bottom_at": "Γ", "least_direct_gap_eV": 1.92, "band_gap_with_spin_orbit_eV": 1.79, "least_direct_gap_with_spin_orbit_eV": 1.79}, "ground_state": {"method": "r²SCAN+rVV10", "program": "dft", "energy_above_hull_meV_per_atom": 1, "band_gap_eV": 1.48, "band_gap_with_spin_orbit_eV": 1.37, "magnetic_order": "none"}, "run_times": {"this_property": ["HSE06 single point with band energies (12 atoms, 48 k-points, bands at 3 k-points): 27 s on 16 vCPUs (AMD EPYC).", "HSE06 single point (12 atoms, 18 k-points): 14 s on 16 vCPUs (AMD EPYC).", "HSE06+SOC single point (12 atoms, 18 k-points): 1.9 min on 16 vCPUs (Intel Xeon).", "Together these used 41 vCPU-minutes."]}}